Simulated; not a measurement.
{"formula": "Nb3CoN", "space_group": "Cmcm", "property": "magnetic ground state among collinear orders", "method": {"name": "r²SCAN", "program": "dft", "known_error": "On metals of V to Ni other than oxides and halides in our tests, it told rightly whether a magnet has a net moment or is an antiferromagnet in 82 of 96, made strong magnets' net moments 14% too large on average, and gave moments to 13 of 22 that have no magnetic order. Its competing phases and elements may have used any of our builds. Put on one zero, their energies agreed within 0.13 meV per atom in nine of ten, but about one magnetic run in fifty ended in another state."}, "notes": ["The moments are spins alone, and a site's is that within a sphere whose radius is about 0.4 of its atom's shortest bond.", "A label such as Nb2 counts that element's sites, in the structure's order.", "Plain r²SCAN's moments in the antiferromagnetic metals that we tested were about right where the measured ones are large, but 1 to 2 μB too high where those are about 2 μB or less. Plain r²SCAN also gives moments, small or large, to many metals that have no magnetic order."], "caution": "Some of these results are doubtful; see the notes after them.", "structure": {"cell": {"a": 3.146, "b": 10.651, "c": 8.308}, "sites": [["Nb", "4c", 0, 0.0566, 0.25], ["Nb", "8f", 0, 0.3649, 0.0552], ["Co", "4c", 0, 0.7444, 0.25], ["N", "4a", 0, 0, 0]], "relaxed_in": "r²SCAN", "starting_structure": "a calculated one from the Alexandria database"}, "values": {"magnetic_order": "antiferromagnetic", "kind_of_order_is_decided_in_this_method": true, "net_moment_μB_per_formula_unit": 0.0, "site_moments_μB": {"Nb2": [0.09, -0.09], "Co": [1.46, -1.46]}, "list_of_orders": [{"order": "the ground state's order (spins opposed in none of the Co–Co pairs at 3.13 Å, none at 4.44 Å and all at 5.57 Å)", "energy_meV_per_magnetic_atom": -6.7}, {"order": "parallel spins", "energy_meV_per_magnetic_atom": 0}, {"order": "spins opposed in half of the Co–Co pairs at 3.13 Å, 1/4 at 4.44 Å and 3/4 at 5.57 Å", "energy_meV_per_magnetic_atom": 14.9}, {"order": "spins opposed in none of the Co–Co pairs at 3.13 Å, half at 4.44 Å and none at 5.57 Å", "energy_meV_per_magnetic_atom": 15.9}, {"order": "spins opposed in all of the Co–Co pairs at 3.13 Å, half at 4.44 Å and half at 5.57 Å", "energy_meV_per_magnetic_atom": 50}]}, "ground_state": {"method": "r²SCAN", "program": "dft", "energy_above_hull_meV_per_atom": 52}, "notes_on_the_results": {"notes": ["By their coarse meshes of k-points, the list's energies can be several meV off.", "Spins are parallel out to 4.44 Å, and opposed in all of the Co–Co pairs at 5.55 Å and in none at 6.29 Å. The spins form alternating (010) layers, 5.3 Å apart.", "This is the lowest state found from 13 collinear starts. The list's distances and energies, per Co, are from rougher runs with fewer k-points, on the structure relaxed from parallel spins. With the two compared states relaxed and with the full k-points, this state lies 6.7 meV per Co below parallel spins. The list leaves out further states, from +32 up."]}}